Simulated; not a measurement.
{"formula": "LaFeRhP2", "space_group": "I-4m2", "property": "plasma frequency and Fermi velocity", "method": {"name": "r²SCAN", "program": "The DFT code and BoltzTraP2 26.3.1", "known_error": "In our tests on 28 metals, its plasma frequencies missed the measured ones by 13% in the median and were mostly too high, most of all in the magnets Fe and FeSn, at 1.7 and 2.6 times the measured."}, "notes": ["BoltzTraP2 interpolated the bands from 207 irreducible k-points. The sums over the Fermi surface are at 300 K, without spin–orbit coupling. The plasma frequency is Drude's, unscreened. All electrons are taken to have one mean free path λ, which isn't calculated. Correlations that make electrons heavier are left out.", "These are the figures of the magnetic order that is given, and can change much with that order.", "The remaining notes are on the crystal's structure and ground state.", "r²SCAN puts the magnetic metals Cr, Fe and Co too low in energy beside many of their compounds, so one that has been made can seem unstable, most of all where that element is among its competing phases.", "r²SCAN can give a metal moments that are too large, or that the real one lacks, and can choose the wrong order."], "structure": {"cell": {"a": 3.983, "c": 10.954}, "sites": [["La", "2a", 0, 0, 0], ["Fe", "2c", 0, 0.5, 0.25], ["Rh", "2d", 0, 0.5, 0.75], ["P", "4e", 0, 0, 0.3569]], "relaxed_in": "r²SCAN", "starting_structure": "a calculated one from the Alexandria database"}, "values": {"plasma_frequency_eV": 2.46, "rms_fermi_velocity_1e5_m_per_s": 2.36, "resistivity_times_mean_free_path_1e-16_ohm_m2": 20.2, "lowest_plasma_frequency_eV": 2.2, "highest_plasma_frequency_eV": 2.58, "resistivity_times_mean_free_path_along_best_axis_1e-16_ohm_m2": 18.4, "resistivity_times_mean_free_path_along_worst_axis_1e-16_ohm_m2": 25.0}, "ground_state": {"method": "r²SCAN", "program": "dft", "energy_above_hull_meV_per_atom": 46, "magnetic_order": "antiferromagnetic"}, "notes_on_the_results": {"notes": ["The plasma frequency is 2.58 eV in the ab plane and 2.20 along c, with a root mean square of 2.46. On their own k-mesh, these sums have 0.72 states per eV and atom at the Fermi level.", "The resistivity times λ is 18.4 × 10⁻¹⁶ Ω m² in the ab plane and 25.0 along c, with a harmonic mean of 20.2."]}, "run_times": {"this_property": ["r²SCAN single point with band energies, 3 runs (10 atoms, 560 k-points, spin-polarised): from 35 s (bands at 98 k-points) to 60 s (bands at 320 k-points) on 16 vCPUs (AMD EPYC), summing to 2.2 min.", "BoltzTraP2, band interpolation and Boltzmann transport, 2 runs (10 atoms, 10 bands): 4 s (207 irreducible k-points) and 6 s (98 irreducible k-points) on 4 vCPUs (AMD EPYC).", "Together these used 36 vCPU-minutes."]}}